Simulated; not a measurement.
{"formula": "La2CdPdO6", "space_group": "P2_1/c", "property": "relaxed structure and formation energy", "method": {"name": "r²SCAN", "program": "dft", "known_error": "On oxides and halides in our tests, it missed measured formation enthalpies by 0.07 eV per atom and volumes by 1% on average. Its competing phases and elements may have used any of our builds. Put on one zero, their energies agreed within 0.13 meV per atom in nine of ten, but about one magnetic run in fifty ended in another state."}, "notes": ["A learned potential took the relaxation's first steps, and DFT finished it. No distortion of lower symmetry was looked for, except any that an order of spins or orbitals brings, so the crystal may be unstable against one.", "The hull is built from a list of measured and predicted phases of these elements, in the same method. Most of those were relaxed by a learned potential and then loosely by DFT, which in a few left the potential's cell as it was.", "In our tests the cohesive energies of 22 transition metals missed by 0.4 eV per atom on average, and a compound carries its elements' errors in proportion.", "A label such as O1 counts that element's sites, in the structure's order.", "Our list of phases has no other structure of this formula, so none was compared.", "The gap of an oxide of Zn, Cd, In or tetravalent Sn in r²SCAN is often half the real one."], "structure": {"cell": {"a": 5.645, "b": 5.94, "c": 9.848, "beta": 124.8}, "sites": [["La", "4e", 0.2659, 0.061, 0.7487], ["Cd", "2a", 0, 0, 0], ["Pd", "2d", 0.5, 0, 0.5], ["O", "4e", 0.1571, 0.0416, 0.2653], ["O", "4e", 0.2602, 0.6844, 0.0513], ["O", "4e", 0.3828, 0.2161, 0.0615]], "relaxed_in": "r²SCAN", "before_relaxation": {"source": "a calculated one from the Alexandria database", "space_group": "P2_1/c", "cell": {"a": 5.682, "b": 6.032, "c": 9.938, "beta": 124.78}, "sites": [["La", "4e", 0.2675, 0.0644, 0.7478], ["Cd", "2a", 0, 0, 0], ["Pd", "2d", 0.5, 0, 0.5], ["O", "4e", 0.1488, 0.0499, 0.2659], ["O", "4e", 0.2589, 0.6818, 0.0538], ["O", "4e", 0.3918, 0.215, 0.0677]]}}, "values": {"formation_energy_eV_per_atom": -2.328, "energy_above_hull_meV_per_atom": 0, "cohesive_energy_eV_per_atom": 5.34, "band_gap_eV": 1.74, "gap_is_direct": true, "least_direct_gap_eV": 1.74, "density_g_per_cm3": 7.26, "volume_Å3_per_atom": 13.56, "magnetic_order": "none", "dimensions_of_bonding": 3, "is_polar": false, "nearest_neighbours_Å": {"Pd–O": 2.01, "Cd–O": 2.24, "La–O": 2.39}, "neighbours": {"La": "8 O at 2.39 to 2.91 Å [1 more O at 3.39 Å]", "Cd": "6 O (2 at 2.24, 2 at 2.25 and 2 at 2.28 Å) [CdO₆ octahedron, angles 87 to 93°]", "Pd": "6 O (2 at 2.01, 2 at 2.02 and 2 at 2.03 Å) [PdO₆ octahedron]", "O1": "1 Pd at 2.01 Å, 1 Cd at 2.24 Å and 2 La at 2.39 and 2.47 Å", "O2": "1 Pd at 2.02 Å, 1 Cd at 2.25 Å and 3 La (1 at 2.42, 1 at 2.70 and 1 at 2.84 Å)", "O3": "1 Pd at 2.03 Å, 1 Cd at 2.28 Å and 3 La (1 at 2.43, 1 at 2.64 and 1 at 2.91 Å)"}, "shortest_distances_of_other_pairs_Å": {"La–Cd": 3.29, "La–Pd": 3.31, "La–La": 3.97}, "lowest_mixture_of_other_formulas": [{"formula": "La2O2(O2)", "space_group": "C2/m", "share_of_atoms": 0.4, "formation_energy_eV_per_atom": -3.141, "structure_is_by_analogy": true}, {"formula": "La2Pd2O5", "space_group": "P4_2/m", "share_of_atoms": 0.3, "formation_energy_eV_per_atom": -2.401, "structure_is_from": "the Materials Project"}, {"formula": "Cd2PdO4", "space_group": "Pbam", "share_of_atoms": 0.175, "formation_energy_eV_per_atom": -0.984, "structure_is_by_analogy": true}, {"formula": "Cd6PdO8", "space_group": "Fm-3m", "share_of_atoms": 0.125, "formation_energy_eV_per_atom": -1.131, "structure_is_from": "OQMD"}], "energy_above_that_mixture_meV_per_atom": -38}, "notes_on_the_results": {"notes": ["Through its 8 O, La shares faces with 1 Cd and 1 Pd, edges with 4 La, 2 Cd and 2 Pd, and corners with 6 La, 1 Cd and 1 Pd. Through its 6 O, Cd shares faces with 2 La, edges with 4 La, and corners with 2 La and 6 Pd. Through its 6 O, Pd shares faces with 2 La, edges with 4 La, and corners with 2 La and 6 Cd.", "The formation energy is relative to double hcp La, hcp Cd, fcc Pd (ferromagnetic in r²SCAN, unlike the real metal; the moments lower that metal by about 10 meV per Pd atom) and O₂ molecules.", "The relaxed crystal is itself among the listed phases, one from Alexandria.", "No moments survive from a start with parallel spins.", "The band gap is direct, at the zone-boundary point k = (0.5, 0.5, −0.5). Here k is in the reciprocal axes of the conventional cell."]}, "run_times": {"relaxation_and_ground_state": ["The learned potential PET-MAD, first guess at the structure, which DFT may not use (20 atoms): 7 s on 4 vCPUs (AMD EPYC).", "r²SCAN single point (20 atoms, 36 k-points, spin-polarised): 16 s on 4 vCPUs (AMD EPYC 9R45).", "r²SCAN single point (20 atoms, 150 k-points): 7 s on 16 vCPUs (AMD EPYC 9R45).", "r²SCAN relaxation (20 atoms, 36 k-points, 5 steps): 17 s on 16 vCPUs (Intel Xeon).", "r²SCAN single point with band energies, 2 runs (20 atoms, 36 k-points): 7 s (bands at 97 k-points) and 10 s (bands at 30 k-points) on 16 vCPUs.", "r²SCAN single point with band energies (20 atoms, 36 k-points, bands at 17 k-points): 42 s on 4 vCPUs (Intel Xeon).", "Together these used 15 vCPU-minutes."]}}